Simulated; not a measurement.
{"formula": "Mn3Cr2O8", "space_group": "C2/m", "property": "orbital make-up of the electronic states", "method": {"name": "r²SCAN+U (U = 1.7 eV on Mn and 1 eV on Cr), with Löwdin's projections of the states", "program": "our DFT code", "known_error": "In our tests on eleven compounds of Cr to Ni, VASP's U, which acts on other orbitals than our DFT code's, gave the d states 1 to 9 points more of the valence edge, in one made the lowest empty state another band's, and moved the d states' centre up by up to 0.4 eV and the anion's p down by up to 0.6 in the five where those were compared, while another choice of orbitals often changes a share by 10 to 60% of itself."}, "notes": ["Our DFT code projects the states on free atoms' orbitals, made orthogonal by Löwdin's method, and our own script averages over energy, so counts and shares are approximate.", "A shell's centre is the mean energy of the middle 80% of its filled states, over all its element's atoms, and its marks are the means around their 10% and 90% points. Its count includes its share of the bonds, so a formally empty shell has one too.", "What a shell has below the lowest energy that is counted, as in the 2s bands of N, O and F, is left out, so its count can be short.", "Energies are from the valence-band top, and states are counted down to −12 eV. A shell may have gaps between its marks, so its centre is a mean and needn't be a level. Weight in a distant band can pull a mark far out, and the centre too.", "The U lowers the filled states of the shell that it acts on and raises the empty ones, so these figures depend on its size.", "The shares of the highest filled and the lowest empty state are means over any states that are degenerate with them. Those within 0.3 eV can differ, since a flatter band nearby can outweigh that state.", "The rest of the states lies in shells that aren't named, such as most elements' outer s, or in no orbital, as between the atoms. Most metals' empty p shells aren't projected on, so their neighbours' counts and shares take in part of that weight.", "The remaining notes are on the crystal's structure and ground state.", "In our tests on oxides, the gap in r²SCAN with a U missed measured ones by 0.5 eV on average, and was about as often too wide as too narrow.", "r²SCAN+U can choose the wrong magnetic order, or give one to a crystal that really has none."], "caution": "The crystal's structure or ground state is in some doubt; see the notes after the results.", "values": {"filled_shells": {"Mn 3d": {"electrons_per_atom": 4.9, "centre_eV": -4.15, "lower_mark_eV": -6.5, "upper_mark_eV": -1.5}, "Cr 3d": {"electrons_per_atom": 4.1, "centre_eV": -2.48, "lower_mark_eV": -5.7, "upper_mark_eV": -0.4}, "O 2p": {"electrons_per_atom": 5.0, "centre_eV": -3.84, "lower_mark_eV": -6.2, "upper_mark_eV": -1.4}}, "shares_within_0.3_eV_of_the_valence_band_top_percent": {"O 2p": 43, "Cr 3d": 36, "Mn 3d": 18, "the rest": 3}, "shares_within_0.3_eV_of_the_conduction_band_bottom_percent": {"Mn 3d": 53, "O 2p": 28, "Cr 3d": 12, "the rest": 7}, "shares_of_the_highest_filled_state_percent": {"O 2p": 46, "Cr 3d": 30, "Mn 3d": 20, "the rest": 4}, "shares_of_the_lowest_empty_state_percent": {"Mn 3d": 55, "O 2p": 27, "Cr 3d": 11, "the rest": 7}}, "structure": {"cell": {"a": 9.319, "b": 5.73, "c": 5.111, "beta": 85.35}, "sites": [["Mn", "2a", 0, 0, 0], ["Mn", "4h", 0, 0.256, 0.5], ["Cr", "4i", 0.2772, 0, 0.9873], ["O", "4i", 0.1025, 0, 0.3048], ["O", "4i", 0.3957, 0, 0.6685], ["O", "8j", 0.1351, 0.2254, 0.857]], "relaxed_in": "r²SCAN+U (U = 1.7 eV on Mn and 1 eV on Cr)", "starting_structure": "a calculated one from the Open Quantum Materials Database"}, "ground_state": {"method": "r²SCAN+U", "program": "our DFT code", "energy_above_hull_meV_per_atom": 56, "magnetic_order": "antiferromagnetic"}, "notes_on_the_results": {"notes": ["The remaining notes are on the crystal's structure and ground state.", "In its magnetic order, a distortion strains the crystal by up to 0.3% and shifts atoms by up to 0.02 Å, which is averaged out in the structure that is given.", "The electrons with a U may settle in several states, and this is the lowest that a search found in this cell."]}, "run_times": {"this_property": ["Our DFT code, r²SCAN+U single point with density of states (26 atoms, 80 k-points, 792-point k-mesh for the density of states, spin-polarised): 3.3 min on 16 vCPUs (AMD EPYC)."]}}